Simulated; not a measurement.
{"material": "Sn(100) on Al-ended Nb₂AlC(0001) (211 MAX structure)", "family": "metal films on conducting carbides and nitrides", "design": {"metal": "Sn(100)", "substrate": "Nb2AlC(0001):Al"}, "interface": "Sn(100) on Al-ended Nb₂AlC(0001) (211 MAX structure)", "metal_structure": "β-tin", "model": "A clean film on a clean face, at 0 K. It is strained to a common cell with at least six of its atoms to a layer, and never to a smaller one or a multiple of that, even where the two lattices match, so it usually meets the face at many different sites. The work of adhesion is the work to part them, or twice the metal's surface energy if that is less. The contact angle follows from it by the Young–Dupré equation.", "method": "r²SCAN+rVV10 with PAW at 450 eV, in the DFT code. The learned potential PET-MAD searched for the face's reconstruction and the film's placing, and DFT relaxed the lowest that it found, with the ceramic's lower half held and the film's outer layers rigid. There is no dipole correction. Each material's crystal and surface energy, and an insulator's band edges, were calculated once beforehand, and aren't among this design's timed runs.", "check_against_measurements": {"summary": "The work of adhesion was compared with published wetting, mostly read at second hand (Samsonov 1980, Xiao 1996, Nicholas 1998, Frage 2002, and others). Nearly all is of liquid drops, whose works were divided by 0.78, the median ratio of the liquids' measured tensions to the calculated surface energies. Only six pairs on these crystals were scored, too few for a verdict. Changes between Ag, Cu, Co and Ni on TiN were 0.89 J/m² off, against 1.68 for predicting none. The one change of substrate was 2.7 J/m² off, against a single doubtful angle for Co on ZrN, so the least change is supported only for a change of metal. On TiN and TiC, Ag, Cu, Co and Sn came out 0.5 to 1.2 J/m² too high. Pairs that reacted in the laboratory or were disputed were left out, though some are allowed here, such as Co on TiC. The angle was not scored, and the height is unchecked. Those six are all on the rock salt structure. Two that were found later, Cu on Mo₂C and Ag on Ti₂SnC, were missed by 0.1 and 0.2 J/m². The second was calculated to wet fully, so its value is just twice silver's surface energy. The other structures are unchecked, as are films of Sb, Bi and compounds.", "properties": {"work of adhesion": {"bar": "missed, with an error in a change of 1.30 J/m² where at most 0.45 was allowed, on 4 independent changes where 8 were needed", "least_change_taken_as_resolved": "1.5 J/m²"}}}, "known_limit": "The work to part is the strained film's, while the metal's surface energy is the unstrained one. The contact angle, the cap on the work of adhesion and any interface energy therefore mix the two, and may be biased where the strain changes the film's area by over 5%, as it does in this cell. The size of that bias wasn't calculated.", "warnings": ["This face's ending names its highest atoms, or an ionic crystal's highest cation, which needn't make up its whole outer plane."], "work_of_adhesion_J_per_m2": 1.19, "work_to_part_J_per_m2": 1.79, "work_to_part_before_sides_relax_J_per_m2": 1.9, "work_to_part_by_PET_MAD_J_per_m2": 1.37, "given_back_as_sides_relax_J_per_m2": {"film": 0.1, "ceramic": 0.01}, "contact_angle_degrees": 0, "metal_surface_energy_J_per_m2": 0.59, "ceramic_surface_energy_mean_of_both_faces_J_per_m2": 2.66, "first_layer_above_highest_ceramic_atom_angstrom": 2.51, "first_layer_to_nearest_ceramic_atom": {"Sn–Nb": {"least_angstrom": 4.55, "mean_angstrom": 4.89, "film_atoms": 10, "film_atoms_near_the_least": 4, "near_means_within_angstrom": 0.35}, "Sn–C": {"least_angstrom": 5.92, "mean_angstrom": 6.11, "film_atoms": 10, "film_atoms_near_the_least": 7, "near_means_within_angstrom": 0.35}, "Sn–Al": {"least_angstrom": 2.72, "mean_angstrom": 2.84, "film_atoms": 10, "film_atoms_near_the_least": 10, "near_means_within_angstrom": 0.35}}, "in_the_top_angstrom_of_a_cell_of_the_bare_face": "1 Al", "area_angstrom2": 99.8, "film_principal_strains": [0.0564, 0.0208], "angle_as_laid_between_film_shortest_in_plane_bond_and_face_shortest_repeat_degrees": 14.6, "k_mesh": [4, 2, 1], "crystals": ["Nb₂AlC is indexed in P63/mmc, with a = 3.099 Å, c = 13.924 Å, as DFT relaxed it. It started from the Materials Project's entry mp-996162, which PET-MAD relaxed first."], "structure_relaxed_by_PET_MAD": {"cell_angstrom": [[-6.198, 0.0, 0.0], [0.0, -16.103, 0.0], [0.0, 0.0, 33.8]], "elements": ["Nb", "Nb", "Nb", "Nb", "Nb", "Nb", "Nb", "Nb", "Nb", "Nb", "Nb", "Nb", "C", "C", "C", "C", "C", "C", "C", "C", "C", "C", "C", "C", "Nb", "Nb", "Nb", "Nb", "Nb", "Nb", "Nb", "Nb", "Nb", "Nb", "Nb", "Nb", "Al", "Al", "Al", "Al", "Al", "Al", "Al", "Al", "Al", "Al", "Al", "Al", "Nb", "Nb", "Nb", "Nb", "Nb", "Nb", "Nb", "Nb", "Nb", "Nb", "Nb", "Nb", "C", "C", "C", "C", "C", "C", "C", "C", "C", "C", "C", "C", "Nb", "Nb", "Nb", "Nb", "Nb", "Nb", "Nb", "Nb", "Nb", "Nb", "Nb", "Nb", "Al", "Al", "Al", "Al", "Al", "Al", "Al", "Al", "Al", "Al", "Al", "Al", "Sn", "Sn", "Sn", "Sn", "Sn", "Sn", "Sn", "Sn", "Sn", "Sn", "Sn", "Sn", "Sn", "Sn", "Sn", "Sn", "Sn", "Sn", "Sn", "Sn", "Sn", "Sn", "Sn", "Sn", "Sn", "Sn", "Sn", "Sn", "Sn", "Sn", "Sn", "Sn", "Sn", "Sn", "Sn", "Sn", "Sn", "Sn", "Sn", "Sn"], "positions_angstrom": [[-4.647, -11.628, 5.5], [-1.548, -11.628, 5.5], [-3.098, -8.944, 5.5], [-4.647, -6.26, 5.5], [-6.196, -8.944, 5.5], [-1.548, -6.26, 5.5], [-3.098, -3.577, 5.5], [-4.647, -0.893, 5.5], [-6.196, -3.577, 5.5], [-1.548, -0.893, 5.5], [-3.098, -14.312, 5.5], [-6.196, -14.312, 5.5], [-4.647, -13.417, 6.677], [-1.548, -13.417, 6.677], [-3.098, -10.733, 6.677], [-4.647, -8.05, 6.677], [-6.197, -10.733, 6.677], [-1.548, -8.05, 6.677], [-3.098, -5.366, 6.677], [-4.647, -2.682, 6.677], [-6.197, -5.366, 6.677], [-1.548, -2.682, 6.677], [-3.098, -16.101, 6.677], [-6.197, -16.101, 6.677], [-3.098, -12.522, 7.939], [-6.198, -12.522, 7.939], [-1.549, -9.839, 7.939], [-3.098, -7.155, 7.939], [-4.648, -9.839, 7.939], [-6.198, -7.155, 7.939], [-1.549, -4.471, 7.939], [-3.098, -1.787, 7.939], [-4.648, -4.471, 7.939], [-6.198, -1.787, 7.939], [-1.549, -15.206, 7.939], [-4.648, -15.206, 7.939], [-4.648, -11.63, 10.19], [-1.55, -11.63, 10.19], [-3.099, -8.946, 10.19], [-4.648, -6.262, 10.19], [0.0, -8.946, 10.19], [-1.55, -6.262, 10.19], [-3.099, -3.578, 10.19], [-4.648, -0.895, 10.19], [0.0, -3.578, 10.19], [-1.55, -0.895, 10.19], [-3.099, -14.314, 10.19], [0.0, -14.314, 10.19], [-3.098, -12.525, 12.428], [0.001, -12.525, 12.428], [-1.548, -9.835, 12.43], [-3.099, -7.15, 12.449], [-4.647, -9.834, 12.431], [0.001, -7.15, 12.449], [-1.549, -4.476, 12.452], [-3.098, -1.789, 12.442], [-4.648, -4.478, 12.453], [0.001, -1.789, 12.442], [-1.549, -15.208, 12.438], [-4.648, -15.208, 12.438], [-4.647, -13.417, 13.676], [-1.548, -13.42, 13.675], [-3.097, -10.737, 13.672], [-4.647, -8.043, 13.694], [-6.198, -10.737, 13.672], [-1.548, -8.043, 13.692], [-3.1, -5.374, 13.711], [-4.647, -2.678, 13.69], [-6.196, -5.374, 13.712], [-1.548, -2.677, 13.692], [-3.097, 0.005, 13.688], [-6.197, 0.005, 13.688], [-4.646, -11.627, 14.903], [-1.546, -11.634, 14.904], [-3.093, -8.956, 14.922], [-4.646, -6.271, 14.968], [-6.196, -8.957, 14.921], [-1.547, -6.268, 14.959], [-3.096, -3.573, 14.935], [-4.645, -0.884, 14.929], [-6.193, -3.574, 14.936], [-1.546, -0.882, 14.927], [-3.096, -14.302, 14.929], [-6.192, -14.302, 14.93], [-3.095, -12.547, 17.118], [-6.193, -12.546, 17.118], [-1.544, -9.806, 17.091], [-3.083, -7.259, 17.158], [-4.644, -9.804, 17.09], [-6.212, -7.261, 17.156], [-1.549, -4.392, 17.115], [-3.108, -1.845, 17.111], [-4.644, -4.383, 17.129], [-6.174, -1.848, 17.112], [-1.546, -15.147, 17.107], [-4.644, -15.179, 17.103], [-7.721, -8.102, 19.578], [-7.722, -11.402, 19.493], [-7.722, -14.63, 19.823], [-7.724, -17.802, 19.593], [-7.712, -21.035, 19.806], [-4.621, -8.358, 19.589], [-4.624, -11.645, 19.474], [-4.624, -14.858, 19.834], [-4.624, -18.051, 19.608], [-4.614, -21.264, 19.783], [-4.601, -6.599, 22.55], [-4.591, -9.778, 22.519], [-4.604, -12.95, 22.489], [-4.598, -16.273, 22.543], [-4.602, -19.437, 22.496], [-7.7, -6.779, 22.52], [-7.69, -9.979, 22.513], [-7.702, -13.141, 22.545], [-7.697, -16.429, 22.519], [-7.7, -19.597, 22.51], [-7.695, -7.866, 25.367], [-7.695, -11.087, 25.367], [-7.695, -14.307, 25.367], [-7.695, -17.528, 25.367], [-7.695, -20.748, 25.367], [-4.596, -8.671, 25.367], [-4.596, -11.892, 25.367], [-4.596, -15.112, 25.367], [-4.596, -18.333, 25.367], [-4.596, -21.553, 25.367], [-4.596, -6.256, 28.3], [-4.596, -9.476, 28.3], [-4.596, -12.697, 28.3], [-4.596, -15.918, 28.3], [-4.596, -19.138, 28.3], [-7.695, -7.061, 28.3], [-7.695, -10.282, 28.3], [-7.695, -13.502, 28.3], [-7.695, -16.723, 28.3], [-7.695, -19.943, 28.3]]}, "structure_relaxed_by_DFT": {"cell_angstrom": [[-6.198, 0.0, 0.0], [0.0, -16.103, 0.0], [0.0, 0.0, 33.8]], "elements": ["Nb", "Nb", "Nb", "Nb", "Nb", "Nb", "Nb", "Nb", "Nb", "Nb", "Nb", "Nb", "C", "C", "C", "C", "C", "C", "C", "C", "C", "C", "C", "C", "Nb", "Nb", "Nb", "Nb", "Nb", "Nb", "Nb", "Nb", "Nb", "Nb", "Nb", "Nb", "Al", "Al", "Al", "Al", "Al", "Al", "Al", "Al", "Al", "Al", "Al", "Al", "Nb", "Nb", "Nb", "Nb", "Nb", "Nb", "Nb", "Nb", "Nb", "Nb", "Nb", "Nb", "C", "C", "C", "C", "C", "C", "C", "C", "C", "C", "C", "C", "Nb", "Nb", "Nb", "Nb", "Nb", "Nb", "Nb", "Nb", "Nb", "Nb", "Nb", "Nb", "Al", "Al", "Al", "Al", "Al", "Al", "Al", "Al", "Al", "Al", "Al", "Al", "Sn", "Sn", "Sn", "Sn", "Sn", "Sn", "Sn", "Sn", "Sn", "Sn", "Sn", "Sn", "Sn", "Sn", "Sn", "Sn", "Sn", "Sn", "Sn", "Sn", "Sn", "Sn", "Sn", "Sn", "Sn", "Sn", "Sn", "Sn", "Sn", "Sn", "Sn", "Sn", "Sn", "Sn", "Sn", "Sn", "Sn", "Sn", "Sn", "Sn"], "positions_angstrom": [[-4.647, -11.628, 5.5], [-1.548, -11.628, 5.5], [-3.098, -8.944, 5.5], [-4.647, -6.26, 5.5], [-6.196, -8.944, 5.5], [-1.548, -6.26, 5.5], [-3.098, -3.577, 5.5], [-4.647, -0.893, 5.5], [-6.196, -3.577, 5.5], [-1.548, -0.893, 5.5], [-3.098, -14.312, 5.5], [-6.196, -14.312, 5.5], [-4.647, -13.417, 6.677], [-1.548, -13.417, 6.677], [-3.098, -10.733, 6.677], [-4.647, -8.05, 6.677], [-6.197, -10.733, 6.677], [-1.548, -8.05, 6.677], [-3.098, -5.366, 6.677], [-4.647, -2.682, 6.677], [-6.197, -5.366, 6.677], [-1.548, -2.682, 6.677], [-3.098, -16.101, 6.677], [-6.197, -16.101, 6.677], [-3.098, -12.522, 7.939], [-6.198, -12.522, 7.939], [-1.549, -9.839, 7.939], [-3.098, -7.155, 7.939], [-4.648, -9.839, 7.939], [-6.198, -7.155, 7.939], [-1.549, -4.471, 7.939], [-3.098, -1.787, 7.939], [-4.648, -4.471, 7.939], [-6.198, -1.787, 7.939], [-1.549, -15.206, 7.939], [-4.648, -15.206, 7.939], [-4.648, -11.63, 10.19], [-1.55, -11.63, 10.19], [-3.099, -8.946, 10.19], [-4.648, -6.262, 10.19], [0.0, -8.946, 10.19], [-1.55, -6.262, 10.19], [-3.099, -3.578, 10.19], [-4.648, -0.895, 10.19], [0.0, -3.578, 10.19], [-1.55, -0.895, 10.19], [-3.099, -14.314, 10.19], [0.0, -14.314, 10.19], [-3.096, -12.524, 12.416], [0.002, -12.524, 12.416], [-1.547, -9.84, 12.415], [-3.098, -7.154, 12.425], [-4.646, -9.84, 12.416], [0.003, -7.154, 12.425], [-1.548, -4.475, 12.434], [-3.095, -1.788, 12.426], [-4.647, -4.477, 12.434], [0.001, -1.788, 12.426], [-1.547, -15.21, 12.427], [-4.646, -15.209, 12.427], [-4.645, -13.411, 13.666], [-1.546, -13.416, 13.666], [-3.094, -10.736, 13.66], [-4.646, -8.049, 13.673], [-6.197, -10.736, 13.66], [-1.547, -8.049, 13.669], [-3.1, -5.372, 13.688], [-4.646, -2.681, 13.672], [-6.193, -5.372, 13.688], [-1.547, -2.678, 13.679], [-3.094, 0.004, 13.68], [-6.197, 0.004, 13.68], [-4.645, -11.615, 14.907], [-1.546, -11.629, 14.907], [-3.091, -8.954, 14.912], [-4.647, -6.272, 14.949], [-6.198, -8.954, 14.912], [-1.548, -6.263, 14.932], [-3.097, -3.574, 14.926], [-4.645, -0.888, 14.92], [-6.192, -3.574, 14.927], [-1.546, -0.883, 14.935], [-3.098, -14.298, 14.923], [-6.191, -14.298, 14.923], [-3.099, -12.558, 17.116], [-6.19, -12.557, 17.118], [-1.542, -9.779, 17.099], [-3.065, -7.245, 17.144], [-4.644, -9.771, 17.101], [-6.234, -7.245, 17.141], [-1.545, -4.446, 17.092], [-3.138, -1.846, 17.112], [-4.644, -4.419, 17.119], [-6.145, -1.846, 17.113], [-1.545, -15.137, 17.105], [-4.642, -15.194, 17.092], [-7.711, -7.971, 19.592], [-7.719, -11.365, 19.484], [-7.714, -14.573, 19.806], [-7.719, -17.782, 19.594], [-7.707, -20.983, 19.78], [-4.612, -8.386, 19.613], [-4.622, -11.753, 19.459], [-4.617, -14.948, 19.814], [-4.62, -18.053, 19.605], [-4.605, -21.298, 19.782], [-4.608, -6.632, 22.511], [-4.599, -9.781, 22.378], [-4.608, -12.955, 22.428], [-4.606, -16.247, 22.492], [-4.604, -19.43, 22.359], [-7.708, -6.764, 22.453], [-7.698, -9.996, 22.386], [-7.708, -13.116, 22.51], [-7.704, -16.389, 22.431], [-7.703, -19.598, 22.416], [-7.7, -7.868, 25.275], [-7.7, -11.089, 25.275], [-7.7, -14.309, 25.275], [-7.7, -17.53, 25.275], [-7.7, -20.75, 25.275], [-4.602, -8.673, 25.275], [-4.602, -11.894, 25.275], [-4.602, -15.114, 25.275], [-4.602, -18.335, 25.275], [-4.602, -21.555, 25.275], [-4.602, -6.258, 28.209], [-4.602, -9.478, 28.209], [-4.602, -12.699, 28.209], [-4.602, -15.919, 28.209], [-4.602, -19.14, 28.209], [-7.701, -7.063, 28.209], [-7.701, -10.284, 28.209], [-7.701, -13.504, 28.209], [-7.701, -16.724, 28.209], [-7.701, -19.945, 28.209]]}, "work_of_adhesion_is_capped": "The calculated work to part is larger than the metal's own work of cohesion, so the work of adhesion is the latter. The work to part is the interface's, and a margin of under about 0.1 J/m² doesn't settle which would break first.", "run_times": ["search of a film's placings with PET-MAD (136 atoms): 62 s on 16 vCPUs (AMD EPYC).", "r²SCAN+rVV10 relaxation of a slab, 5 runs (40 to 136 atoms): 32 to 572 s each on 16 vCPUs (AMD EPYC, Intel Xeon)."]}